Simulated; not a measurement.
{"formula": "C2H8Cl2CuN4", "space_group": "C2/c", "property": "band gap and magnetic moments under pressure", "method": {"name": "r²SCAN+rVV10, from cells of slightly less and more volume with the shape and atoms relaxed, at 0 K", "program": "dft", "known_error": "In our tests of r²SCAN on nine mostly stiff crystals without moments, the gap's dE/d ln V was on average 1.0 eV from the measured one and its dE/dP 7 meV per GPa, though a soft crystal's error per GPa can be many times that, and those tests say nothing of a magnet's slopes."}, "notes": ["Its molecules, chains or layers are only weakly bound to one another, so the modulus, and any slope per GPa, is rough.", "The remaining notes are on the crystal's structure and ground state.", "r²SCAN makes azides too stable beside N₂. So an azide can seem stable though the real one would release energy by giving off N₂.", "r²SCAN binds monovalent Cu in halides too weakly against divalent Cu and the metal, by 0.3 to 0.5 eV for each Cu atom in our tests against measurement. So it makes the real CuCl, CuBr and CuI unstable, and halides with less Cu too stable.", "Without a U, the gap in r²SCAN+rVV10 of a compound with moments on an open d shell can be several times too narrow.", "r²SCAN+rVV10 can choose the wrong magnetic order, or give one to a crystal that really has none."], "caution": "Some of these results are doubtful; see the notes after them.", "structure": {"cell": {"a": 14.855, "b": 10.998, "c": 10.571, "beta": 120.42}, "sites": [["Cu", "8f", 0.0349, 0.1067, 0.4346], ["C", "8f", 0.1516, 0.4791, 0.8155], ["C", "8f", 0.235, 0.3637, 0.2401], ["N", "8f", 0.0425, 0.0746, 0.9604], ["N", "8f", 0.0827, 0.148, 0.9189], ["N", "8f", 0.1212, 0.2165, 0.8801], ["N", "8f", 0.1752, 0.3902, 0.3142], ["H", "8f", 0.1051, 0.469, 0.8678], ["H", "8f", 0.1088, 0.4455, 0.7033], ["H", "8f", 0.1063, 0.3419, 0.2621], ["H", "8f", 0.1871, 0.3881, 0.1249], ["H", "8f", 0.1938, 0.0822, 0.7096], ["H", "8f", 0.2248, 0.4299, 0.8777], ["H", "8f", 0.2159, 0.3598, 0.4208], ["H", "8f", 0.2538, 0.2674, 0.2516], ["Cl", "8f", 0.0385, 0.31, 0.4629], ["Cl", "8f", 0.1441, 0.1049, 0.3439]], "relaxed_in": "r²SCAN+rVV10", "starting_structure": "a measured one from the Crystallography Open Database"}, "values": {"gap_slope_with_pressure_meV_per_GPa": -19.8, "gap_slope_with_log_volume_eV": 0.31, "least_direct_gap_slope_with_log_volume_eV": 0.25, "log_moment_slope_with_log_volume": 0.0, "hydrostatic_bulk_modulus_GPa": 15.8}, "ground_state": {"method": "r²SCAN+rVV10", "program": "dft", "energy_above_hull_meV_per_atom": 278, "band_gap_eV": 1.37, "magnetic_order": "antiferromagnetic"}, "notes_on_the_results": {"notes": ["With 2% less and more volume (steps of 0.02 in ln V), and the shape and atoms relaxed, in the same magnetic order, the pressure changes by +0.34 and −0.29 GPa, which is a bulk modulus of 15.8 GPa. Each 1% of volume changes a by 0.42%, b by 0.24% and c by 0.24%, and the angles too.", "The r²SCAN+rVV10 gap changes by −6 meV when squeezed and by +6 meV when stretched, so dE/d ln V is 0.31 eV and dE/dP is −19.8 meV per GPa.", "The least direct gap changes by −5 meV when squeezed and by +5 meV when stretched, so its dE/d ln V is 0.25 eV and its dE/dP is −16.0 meV per GPa.", "The integral of the spin density's size, which is 0.06 μB per atom, changes by −0.01% when squeezed and by 0.00% when stretched, so d ln m/d ln V is 0.00.", "A slope of under 1 eV in the volume is within the method's error, so even its sign is unsure.", "The remaining notes are on the crystal's structure and ground state.", "Its volume ends 6% smaller than in the measured structure from which it began. The calculation leaves out thermal and zero-point expansion."]}, "run_times": {"this_property": ["r²SCAN+rVV10 relaxation in a fixed cell, 7 runs (68 atoms, 60 k-points, spin-polarised): from 2.2 min (1 step) to 9.4 min (7 steps) on 16 vCPUs (Intel Xeon), summing to 37 min.", "r²SCAN+rVV10 single point with band energies, 3 runs (68 atoms, 60 k-points, bands at 29 k-points, spin-polarised): 3.0 to 3.7 min each on 16 vCPUs (Intel Xeon), summing to 9.8 min.", "Together these used 12 vCPU-hours."]}}